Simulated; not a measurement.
{"fragment": "NO", "formula": "NO", "face": "TaSi₂(10-12)", "about": "Part of a network of reactions for the thermal atomic layer deposition of TaSi2 on itself. The slab was cut from the crystal at rev-vdW-DF2's lattice (a = 4.800, c = 6.586 Å), and is 7.6 Å thick, with its lowest 52% of atoms held and Si outermost. In rev-vdW-DF2 it had the lowest surface energy of 24 endings of 6 low-index faces that aren't polar, each in its smallest cell, at chemical potentials midway between those of the film's equilibria with its two neighbouring solids. In rev-vdW-DF2's tests of this slab with Cl, CO and an adatom, a finer k-mesh than the energies' moved an energy of adsorption by up to 0.009 eV (0.6%), a wider cell (where the site was the same) by 0.01 eV (0.7%), and more held layers by 0.06 eV (3.8%), where the percentages are of those energies' mean size.", "method": "Plane-wave PAW DFT. rev-vdW-DF2 made the structures and vibrations, from starts that learned potentials proposed, and r²SCAN+rVV10, optB88-vdW and RPBE are single points on those structures. optB88-vdW is close kin to rev-vdW-DF2, so their agreement shows little, and RPBE has no dispersion, so it binds large fragments too weakly. A star marks what is adsorbed. Each fragment is alone in its cell on a clean face, where a film that grows is crowded and rough. Energies are electronic, with no zero-point energy unless they say so. The slab is Ta27Si60, with its lowest 45 atoms held, in a cell of 1.53 nm² by 22.5 Å, with a dipole correction. Its k-mesh is 2×2 shifted for structures and 3×3 shifted for energies, which are extrapolated from a Gaussian smearing of 0.2 eV. Each energy had a search for lower electronic states. rev-vdW-DF2's also tested for a magnet, and the other methods have spin only where it found one. Free molecules and solids were relaxed in rev-vdW-DF2 too, in cells and meshes of their own, and each method has one cutoff for them and the slab. Atoms count as bonded within 1.22 times the sum of their covalent radii plus 0.1 Å, and hollows of different stacking aren't told apart. Wavenumbers are with the slab held still, so by the reduced mass the stretch of a bond to one of its atoms is too low, by up to about half where that atom is much the lighter.", "search": "The learned potential PET-MAD relaxed 40 starts, which were made by docking it at random sites. It then tried 16 changes to the lowest. Another learned potential relaxed 48 more starts. DFT relaxed 4 of the proposed structures.", "known_errors": ["Against 9 binding energies of H, O and small molecules on Ru, Rh and Ir, derived from measurements, the mean absolute error was 0.33 eV (29% of the mean size) in rev-vdW-DF2, 0.49 (43%) in r²SCAN+rVV10, 0.33 (29%) in optB88-vdW and 0.29 (25%) in RPBE. In rev-vdW-DF2, all of them were too strong. RPBE's error is mostly that of NH₃ and two alkanes, which it binds too weakly or not at all. In rev-vdW-DF2, 7 differences between them of over 0.2 eV (0.61 on average) were 25% off, and 100% had the right sign. So rev-vdW-DF2 missed our pass mark (0.2 eV and 25%, with differences under 50% off and 85% right in sign). Trends between faces are barely tested. No measured case had a halogen, a precursor or a large ligand, or was on Mo or a compound.", "A random 75 early fragments were searched again, about three times as hard and from another seed. In rev-vdW-DF2 that found a state over 0.1 eV lower (3% of a mean formation energy) in 6 of them, by at most 0.8 eV. The larger ones among them had had about 50 to 65 starts on PET-MAD, where later ones have 112."], "first_starts_that_became_something_else_on_PET-MAD": {"N* + O*": 7}, "adsorption_energy_eV": {"reaction": "NO(g) → NO*", "unpaired_electrons_in_the_gas": 1, "rev-vdW-DF2": -2.94, "r²SCAN+rVV10": -2.91, "optB88-vdW": -3.0, "RPBE": -2.05, "range": "0.95 eV, 35% of their mean size (0.09 eV without RPBE)", "signs": "agree"}, "formation_energy_eV": {"reaction": "NH3(g) + H2O(g) → NO* + 2.5 H2(g)", "rev-vdW-DF2": 1.28, "r²SCAN+rVV10": 1.55, "optB88-vdW": 1.1, "RPBE": 2.05, "range": "0.95 eV, 64% of their mean size (0.45 eV without RPBE)", "signs": "agree"}, "desorption": {"about": "Whole, by detailed balance with an ideal gas, assuming that every collision sticks with no barrier, on 15 sites a nm². It may react sooner. The adsorbate's atoms vibrate harmonically on a rigid slab, with imaginary modes and those under 50 cm⁻¹ raised to that, which understates the entropy of what is loosely bound.", "°C": [200, 300, 400], "rev-vdW-DF2_zero_point_change_on_adsorbing_eV": 0.05, "free_energy_of_adsorption_at_10_Pa_eV": {"rev-vdW-DF2": [-1.68, -1.42, -1.16], "r²SCAN+rVV10": [-1.64, -1.38, -1.13], "optB88-vdW": [-1.74, -1.48, -1.22], "RPBE": [-0.79, -0.53, -0.27]}, "log10_rate_constant_per_s": {"rev-vdW-DF2": [-13.7, -8.3, -4.6], "r²SCAN+rVV10": [-13.3, -8.1, -4.4], "optB88-vdW": [-14.3, -8.9, -5.1], "RPBE": [-4.2, -0.5, 2.1], "range": [10.1, 8.4, 7.2], "range_without_RPBE": [1.0, 0.8, 0.7]}}, "in_rev-vdW-DF2": {"bonded": "N to 1 Si and 2 Ta; O to 1 Ta", "bonds_to_the_slab_Å": {"N1–Si(s)": [1.79], "N1–Ta(s)": [2.1, 2.23], "O2–Ta(s)": [2.0]}, "own_bonds_Å": {"N1–O2": 1.42}, "bader_charge_e": -1.74, "bader_charges_e": {"N1": -1.1, "O2": -0.64}, "work_function_eV": {"clean": 4.94, "with_it": 4.99}, "d_band_centre_of_the_bonded_atoms_when_clean_eV": 0.59, "largest_move_of_a_slab_atom_Å": 0.94, "wavenumbers_cm-1": "168 281 351 466 597 893", "poses_and_their_eV_above_it_on_the_structures_mesh": [["N to 1 Si and 2 Ta; O to 1 Ta", 0.0], ["N to 1 Si and 2 Ta; O to 1 Ta", 0.11], ["N to 1 Si and 2 Ta; O to 1 Si", 0.12]], "structure_Å": "N1 0.00 0.00 -0.07; O2 1.14 0.20 0.75; Ta(s) -0.94 1.14 -1.56; Ta(s) 2.00 0.00 -1.06; Si(s) -1.19 -1.34 -0.07"}, "notes_on_the_results": {"doubts": ["It moves an atom of the slab by 0.94 Å, so it doesn't simply lie on the face as that was cut."]}, "run_times": ["a search for a fragment's poses with the learned potential PET-MAD (89 atoms): 190 s on 16 vCPUs (AMD EPYC).", "relaxations with a learned potential, and not DFT (89 atoms): 7 s on one shared H100.", "rev-vdW-DF2 relaxation of a slab, 5 runs (87 to 89 atoms): 36 to 167 s each on 16 vCPUs (AMD EPYC).", "rev-vdW-DF2 single point on a slab, with a search for lower electronic states, 3 runs (87 to 89 atoms): 24 to 279 s each on 16 vCPUs (AMD EPYC).", "r²SCAN+rVV10 single point on a slab, with a search for lower electronic states, 2 runs (87 to 89 atoms): 109 to 314 s each on 16 vCPUs (AMD EPYC, Intel Xeon).", "optB88-vdW single point on a slab, with a search for lower electronic states, 2 runs (87 to 89 atoms): 45 to 48 s each on 16 vCPUs (AMD EPYC).", "RPBE single point on a slab, with a search for lower electronic states, 2 runs (87 to 89 atoms): 39 to 55 s each on 16 vCPUs (AMD EPYC).", "rev-vdW-DF2 force constants of an adsorbate by finite differences in the DFT code (89 atoms): 218 s on 16 vCPUs (AMD EPYC)."]}